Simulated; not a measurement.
{"formula": "MgRuSb", "space_group": "P4/nmm", "property": "electric field gradients and quadrupole couplings", "method": {"name": "r²SCAN", "program": "dft", "known_error": "In our tests on 74 crystals, 83 quadrupole couplings of various elements lay typically 10% from the measured ones, and within 25% four times in five, though small ones can be far off."}, "notes": ["The gradients are for atoms at rest. Vzz is the tensor's principal value of largest size. A coupling is the size of eQVzz/h, for the isotope's tabulated quadrupole moment Q (Stone, IAEA, INDC(NDS)-0833, 2021).", "Spin–orbit coupling is left out, which can move the gradients at and beside Sb. In our tests it moved some heavy elements' by next to nothing, and Bi's in Bi₂Se₃ by over half."], "caution": "Some of these results are doubtful; see the notes after them.", "values": {"sites": {"Mg": {"Vzz_1e21_V_per_m2": -0.54, "asymmetry": 0.0, "isotope": "25Mg", "quadrupole_coupling_size_MHz": 2.61, "highest_NQR_line_MHz": 0.784}, "Ru": {"Vzz_1e21_V_per_m2": 0.79, "asymmetry": 0.0, "isotope": "101Ru", "quadrupole_coupling_size_MHz": 8.74, "highest_NQR_line_MHz": 2.62}, "Sb": {"Vzz_1e21_V_per_m2": -14.6, "asymmetry": 0.0, "Vzz_axis": "along c (towards a neighbouring Mg)", "isotope": "121Sb", "quadrupole_coupling_size_MHz": 191, "highest_NQR_line_MHz": 57.4}}}, "structure": {"origin_choice": 2, "cell": {"a": 4.357, "c": 6.179}, "sites": [["Mg", "2c", 0.25, 0.25, 0.278], ["Ru", "2a", 0.75, 0.25, 0], ["Sb", "2c", 0.25, 0.25, 0.7512]], "relaxed_in": "r²SCAN", "starting_structure": "a calculated one from the Alexandria database"}, "ground_state": {"method": "r²SCAN", "program": "dft", "energy_above_hull_meV_per_atom": 0, "magnetic_order": "none"}, "notes_on_the_results": {"notes": ["By Löwdin's projections, Sb's p orbital along the axis of Vzz holds 1.40 electrons, and the two across it 1.24 each on average. These counts move charge from anions to cations, so they compare only between sites with like neighbours, and to about 0.03 electron. In our tests an imbalance of under 0.2 electron followed the gradient poorly.", "At Mg and Ru, a coarser mesh of k-points may change the gradient by up to a quarter, or by 0.04 × 10²¹ V/m² where it is small."]}, "run_times": {"this_property": ["r²SCAN single point with electric field gradients (6 atoms, 3,380 k-points): 9 s on 16 vCPUs (AMD EPYC).", "r²SCAN single point with electric field gradients (6 atoms, 1,694 k-points): 17 s on 4 vCPUs (AMD EPYC).", "r²SCAN single point (6 atoms, 720 k-points): 10 s on 4 vCPUs (AMD EPYC).", "Together these used 4.2 vCPU-minutes."]}}